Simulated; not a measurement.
{"step": "Zr(N(CH3)2)4* → Zr(CH3NCH2)(N(CH3)2)3* + H*", "face": "D0₂₃-ZrAl₃(110)", "about": "Part of a network of reactions for the thermal atomic layer deposition of ZrAl3 on itself. The slab was cut from the crystal at rev-vdW-DF2's lattice (a = 4.007, c = 17.296 Å), and is 8.6 Å thick, with its lowest 57% of atoms held and Al outermost. In rev-vdW-DF2 it had the lowest surface energy of 26 endings of 5 low-index faces that aren't polar, each in its smallest cell, at chemical potentials midway between those of the film's equilibria with its two neighbouring solids. In rev-vdW-DF2's tests of this slab with Cl, CO and an adatom, a finer k-mesh than the energies' moved an energy of adsorption by up to 0.03 eV (1.9%), a wider cell (where the site was the same) by 0.01 eV (0.7%), and more held layers by 0.05 eV (3.6%), where the percentages are of those energies' mean size. The film is taken to be this form of the crystal, though it may grow in another, or be amorphous.", "method": "Plane-wave PAW DFT in our DFT code. rev-vdW-DF2 made the structures and vibrations, from starts that learned potentials proposed, and r²SCAN+rVV10, optB88-vdW and RPBE are single points on those structures. optB88-vdW is close kin to rev-vdW-DF2, so their agreement shows little, and RPBE has no dispersion, so it binds large fragments too weakly. A star marks what is adsorbed. Each fragment is alone in its cell on a clean face, where a film that grows is crowded and rough. Energies are electronic, with no zero-point energy unless they say so. The slab is Al110Zr30, with its lowest 80 atoms held, in a cell of 2.45 nm² by 27.5 Å, with a dipole correction. Its k-mesh is 2×2 shifted for structures and 2×2 shifted for energies, which are extrapolated from a Gaussian smearing of 0.2 eV. Each energy had a search for lower electronic states. rev-vdW-DF2's also tested for a magnet, and the other methods have spin only where it found one. Wavenumbers are with the slab held still, so by the reduced mass the stretch of a bond to one of its atoms is too low, by up to about half where that atom is much the lighter. Reactants and products are each at their lowest found, and apart, from runs that aren't among those timed here. For a metal complex that any cycle doses, a whole silane, H2, O2, O3 and N2O, that is only among the forms in which it lands from the gas. Free molecules and solids were relaxed in rev-vdW-DF2 too, in cells and meshes of their own, and each method has one cutoff for them and the slab. Atoms count as bonded within 1.22 times the sum of their covalent radii plus 0.1 Å, and hollows of different stacking aren't told apart.", "search": "The learned potential PET-MAD began 18 scans and 40 guesses with the bonds half made, and refined the lowest, which it also tried at 24 other places. Another learned potential climbed from 32 copies of the lowest tops. DFT tried 2 of the lowest paths, and a lower one may exist. Moves between sites and conformers are taken to be faster than the step. One calculator jumped between all these structures, which is the likely cause of any warning on its trajectory's energy.", "known_errors": ["Against 15 barriers of small molecules on Ru, Rh, Ir and NiAl, derived from measurements (three are those of functionals that match molecular beams, one of them RPBE), the mean absolute error was 0.41 eV (46% of the mean size) in rev-vdW-DF2, 0.50 (55%) in r²SCAN+rVV10, 0.35 (39%) in optB88-vdW and 0.16 (18%) in RPBE. On average rev-vdW-DF2 put the 7 from the gas 0.56 eV (77%) too low, the 5 splittings on the surface 0.29 eV (31%) too low and the 3 recombinations 0.28 eV (22%) too high. In rev-vdW-DF2, 29 differences between them of over 0.2 eV (0.87 on average) were 58% off, and 86% had the right sign. So rev-vdW-DF2 missed our pass mark (0.2 eV and 25%, with differences under 50% off and 85% right in sign). RPBE met it. Trends between faces are barely tested. No measured case had a halogen, a precursor or a large ligand, or was on Mo or a silicide.", "In all 26 whole reactions that were checked against tabulated enthalpies (of metal halides, carbonyls and RuO₄), all four methods put the way from the gaseous precursor to the film too far uphill, by a mean 1.6 to 1.9 eV a molecule (47% to 57% of the mean size). Their spread doesn't show this error, and how it's shared among the steps is unknown.", "A random 162 steps were searched again on PET-MAD alone, about three times as hard and from another seed. In rev-vdW-DF2 its top was over 0.1 eV lower (about 14% of a typical barrier) in 24, and that much higher in 11. Only 10 of the lower ones were converged saddles that lead to the products, and those were at most 0.5 eV lower.", "As a test of the program alone, VASP made r²SCAN+rVV10 single points on the same structures for 1099 steps of smaller fragments without spin. Its barriers differed from our DFT code's by a mean 0.004 eV (0.6% of their mean size), and by at most 0.03."], "outcome": "The top is a saddle that was converged on DFT's forces, with a negative curvature along its mode. DFT relaxations from its two sides gave the structures before and after it. Those could stop at 0.05 eV/Å, so either may be a shelf and no true minimum.", "top_above_the_reactants_eV": {"rev-vdW-DF2": 0.78, "r²SCAN+rVV10": 0.86, "optB88-vdW": 0.83, "RPBE": 0.92, "range": "0.14 eV, 17% of their mean size (0.08 eV without RPBE)"}, "top_above_the_free_molecule_eV": {"rev-vdW-DF2": -1.78, "r²SCAN+rVV10": -1.95, "optB88-vdW": -1.84, "RPBE": 0.75, "range": "2.70 eV, 171% of their mean size (0.17 eV without RPBE)", "signs": "differ, but only by RPBE's"}, "reaction_energy_eV": {"rev-vdW-DF2": -0.27, "r²SCAN+rVV10": -0.31, "optB88-vdW": -0.25, "RPBE": -0.15, "range": "0.16 eV, 65% of their mean size (0.06 eV without RPBE)", "signs": "agree"}, "rates": {"about": "By transition-state theory, at kT/h over the highest in free energy of the top and the two sides, with no tunnelling, diffusion or count of equivalent paths. Where two fragments meet, a constant is per site, and is to be multiplied by both coverages. The adsorbate's atoms vibrate harmonically on a rigid slab, with imaginary modes and those under 50 cm⁻¹ raised to that, which understates the entropy of what is loosely bound.", "°C": [200, 300, 400], "forward": {"rev-vdW-DF2_zero_point_change_to_the_top_eV": -0.18, "rev-vdW-DF2_prefactor_over_the_top_at_300_°C_per_s": "4.8e+12", "log10_rate_constant_per_s": {"rev-vdW-DF2": [6.2, 7.4, 8.2], "r²SCAN+rVV10": [5.3, 6.7, 7.6], "optB88-vdW": [5.7, 7.0, 7.9], "RPBE": [4.7, 6.2, 7.2], "range": [1.5, 1.2, 1.0], "range_without_RPBE": [0.9, 0.7, 0.6]}}, "backward": {"rev-vdW-DF2_zero_point_change_to_the_top_eV": 0.0, "rev-vdW-DF2_prefactor_over_the_top_at_300_°C_per_s": "7.1e+12", "log10_rate_constant_per_s": {"rev-vdW-DF2": [1.6, 3.6, 5.0], "r²SCAN+rVV10": [0.3, 2.5, 4.1], "optB88-vdW": [1.3, 3.3, 4.8], "RPBE": [1.4, 3.4, 4.8], "range": [1.3, 1.1, 0.9], "range_without_RPBE": [1.3, 1.1, 0.9]}}, "from_the_gas": {"about": "Of an ideal gas that is trapped at every collision, and then either leaves or takes this step, on 15 sites a nm².", "collisions_per_site_and_s_at_10_Pa": [4900.0, 4500.0, 4100.0], "log10_chance_per_collision": {"rev-vdW-DF2": [0.0, 0.0, 0.0], "r²SCAN+rVV10": [0.0, 0.0, 0.0], "optB88-vdW": [0.0, 0.0, 0.0], "RPBE": [-18.2, -16.8, -15.8], "range": [18.2, 16.8, 15.8], "range_without_RPBE": [0.0, 0.0, 0.0]}}}, "in_rev-vdW-DF2": {"apart": {"Zr(N(CH3)2)4*": "Zr to 4 Al and 1 Zr; N to 1 Al (×2)", "Zr(CH3NCH2)(N(CH3)2)3*": "Zr to 3 Al and 1 Zr; C to 1 Al; N to 1 Al (×3)", "H*": "H to 2 Al"}, "along_the_path": {"before": {"eV_against_the_top_on_the_structures_mesh": -0.78, "parting_C20–H22_Å": 1.1, "bonded": "Zr to 3 Al and 1 Zr; N to 1 Al (×3)"}, "top": {"eV_against_the_top_on_the_structures_mesh": 0.0, "parting_C20–H22_Å": 1.61, "bonded": "Zr to 4 Al and 1 Zr; N to 1 Al (×3); H to 1 Al"}, "after": {"eV_against_the_top_on_the_structures_mesh": -0.59, "parting_C20–H22_Å": 2.55, "bonded": "Zr to 4 Al and 1 Zr; N to 1 Al (×3); H to 1 Al"}}, "at_the_top": {"bonds_to_the_slab_Å": {"Zr1–Al(s)": [3.2, 3.25, 3.26, 3.28], "Zr1–Zr(s)": [3.56], "N6–Al(s)": [2.0], "H22–Al(s)": [1.93], "N24–Al(s)": [1.97], "N33–Al(s)": [1.95]}, "own_bonds_Å": {"Zr1–N6": 2.35, "C2–N6": 1.48, "N6–C7": 1.47, "Zr1–N15": 2.08, "C11–N15": 1.46, "N15–C16": 1.45, "Zr1–C20": 2.35, "Zr1–H22": 2.04, "Zr1–N24": 2.32, "C20–N24": 1.44, "N24–C25": 1.48, "Zr1–N33": 2.5, "C29–N33": 1.47, "N33–C34": 1.48}, "bader_charge_e": -1.56, "bader_charges_e": {"Zr1": 2.0, "C2": 0.3, "N6": -1.35, "C7": 0.28, "C11": 0.33, "N15": -1.13, "C16": 0.35, "C20": 0.07, "N24": -1.37, "C25": 0.32, "C29": 0.3, "N33": -1.37, "C34": 0.29}, "work_function_eV": {"clean": 4.21, "with_it": 3.69}, "d_band_centre_of_the_bonded_atoms_when_clean_eV": 1.24, "largest_move_of_a_slab_atom_Å": 0.24, "wavenumbers_cm-1": "1010i 42 60 71 78 88 93 108 115 134 142 153 164 174 189 194 198 219 229 233 237 248 259 265 277 285 293 310 322 326 350 355 412 433 445 487 501 509 521 696 843 882 890 917 928 1013 1017 1022 1041 1055 1061 1067 1070 1078 1092 1096 1107 1120 1123 1124 1139 1171 1189 1191 1225 1326 1373 1378 1383 1386 1402 1404 1406 1412 1414 1417 1419 1423 1427 1431 1436 1440 1443 1446 1451 1453 1459 1460 2841 2847 2850 2868 2872 2876 2885 2887 2891 2895 2912 2923 2945 2946 2950 2985 2985 2994 2994 3003 3013 3025 3034", "structure_Å": "Zr1 0.00 0.00 2.03; C2 -0.57 -3.28 2.49; H3 -1.52 -3.26 1.95; H4 -0.76 -3.07 3.55; H5 -0.17 -4.31 2.40; N6 0.38 -2.32 1.88; C7 1.73 -2.63 2.40; H8 1.95 -3.71 2.30; H9 2.49 -2.09 1.82; H10 1.85 -2.37 3.46; C11 -0.31 1.47 4.68; H12 -1.28 1.47 5.21; H13 0.47 1.77 5.41; H14 -0.36 2.26 3.90; N15 -0.02 0.17 4.10; C16 0.09 -0.82 5.15; H17 -0.85 -0.89 5.75; H18 0.30 -1.82 4.75; H19 0.90 -0.57 5.86; C20 -2.20 0.82 2.13; H21 -2.81 1.47 1.47; H22 -0.99 1.73 1.57; H23 -2.41 1.05 3.18; N24 -2.24 -0.58 1.83; C25 -3.13 -1.32 2.73; H26 -4.15 -0.88 2.71; H27 -3.23 -2.37 2.42; H28 -2.76 -1.28 3.77; C29 3.31 0.31 2.83; H30 2.99 0.08 3.87; H31 4.25 0.90 2.89; H32 3.56 -0.64 2.34; N33 2.26 1.05 2.11; C34 2.23 2.39 2.73; H35 1.43 3.01 2.31; H36 3.19 2.93 2.57; H37 2.08 2.31 3.82; Zr(s) 0.16 0.12 -1.53; Al(s) -0.06 2.54 0.09; Al(s) 2.41 1.15 0.17; Al(s) 0.27 -2.48 -0.11; Al(s) -2.26 -0.97 -0.11"}}, "notes": ["Whatever has over nine atoms other than H is in a wider cell than the rest. Each energy is taken against its own cell's clean slab."], "run_times": ["a search for a fragment's poses with the learned potential PET-MAD (177 atoms): 3,197 s on 16 vCPUs (Intel Xeon).", "a search for a step's saddles with the learned potential PET-MAD (177 atoms): 2,558 s on 16 vCPUs (Intel Xeon).", "rev-vdW-DF2 search for a saddle and its ends in our DFT code, with the learned potential PET-MAD choosing the steps (177 atoms): 3,042 s on 16 vCPUs (Intel Xeon).", "rev-vdW-DF2 relaxation of a slab in our DFT code (140 atoms): 65 s on 16 vCPUs (AMD EPYC).", "rev-vdW-DF2 single point on a slab in our DFT code, with a search for lower electronic states, 3 runs (140 to 177 atoms): 54 to 376 s each on 16 vCPUs (AMD EPYC).", "r²SCAN+rVV10 single point on a slab in our DFT code, with a search for lower electronic states, 2 runs (140 to 177 atoms): 318 to 424 s each on 16 vCPUs (Intel Xeon).", "optB88-vdW single point on a slab in our DFT code, with a search for lower electronic states, 2 runs (140 to 177 atoms): 87 to 134 s each on 16 vCPUs (Intel Xeon).", "RPBE single point on a slab in our DFT code, with a search for lower electronic states, 2 runs (140 to 177 atoms): 33 to 190 s each on 16 vCPUs (AMD EPYC, Intel Xeon).", "searches for saddles and their ends with a learned potential, and not DFT (177 atoms): 49 s on one shared H100.", "rev-vdW-DF2 force constants of an adsorbate by finite differences in our DFT code, 7 runs (177 atoms): 1,070 to 2,533 s each on 16 vCPUs (AMD EPYC, Intel Xeon)."]}